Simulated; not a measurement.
{"formula": "MoCr22C6", "space_group": "Fm-3m", "property": "orbital make-up of the electronic states", "method": {"name": "r²SCAN, with Löwdin's projections of the states", "program": "our DFT code", "known_error": "In our tests on 61 crystals, our DFT code and VASP agreed within 0.05 eV on a centre and 1 point on a share nine times in ten, but another choice of orbitals often changes a share by 10 to 60% of itself, and typically moves a centre by 0.1 eV, or by 0.3 for an early metal's d and 0.7 for a metal's p."}, "notes": ["Our DFT code projects the states on free atoms' orbitals, made orthogonal by Löwdin's method, and our own script averages over energy, so counts and shares are approximate.", "A shell's centre is the mean energy of the middle 80% of its filled states, over all its element's atoms, and its marks are the means around their 10% and 90% points. Its count includes its share of the bonds, so a formally empty shell has one too.", "Energies are from the Fermi level, and states are counted down to −17 eV. A shell may have gaps between its marks, so its centre is a mean and needn't be a level. Weight in a distant band can pull a mark far out, and the centre too.", "Densities of states are of both spins, and are converged to about 5%, except beside narrow peaks and in dips. Those at the Fermi level are averaged over about 0.1 eV, so beside a steep edge they take in its tail.", "The rest of the states lies in shells that aren't named, such as most elements' outer s, or in no orbital, as between the atoms. Most metals' empty p shells aren't projected on, so their neighbours' counts and shares take in part of that weight.", "The remaining notes are on the crystal's structure and ground state.", "r²SCAN puts the magnetic metals Cr, Fe and Co too low in energy beside many of their compounds, so one that has been made can seem unstable, most of all where that element is among its competing phases.", "r²SCAN can give a metal moments that are too large, or that the real one lacks, and can choose the wrong order."], "caution": "The crystal's structure or ground state is in some doubt; see the notes after the results.", "structure": {"cell": {"a": 10.717}, "sites": [["Mo", "4a", 0, 0, 0], ["Cr", "8c", 0.25, 0.25, 0.25], ["Cr", "32f", 0.3826, 0.3826, 0.3826], ["Cr", "48h", 0, 0.1716, 0.1716], ["C", "24e", 0.2729, 0, 0]], "relaxed_in": "r²SCAN", "starting_structure": "a calculated one from the Materials Project"}, "values": {"filled_shells": {"Mo 4d": {"electrons_per_atom": 5.2, "centre_eV": -2.97, "lower_mark_eV": -5.5, "upper_mark_eV": -0.6}, "Cr 3d": {"electrons_per_atom": 5.1, "centre_eV": -2.35, "lower_mark_eV": -5.1, "upper_mark_eV": -0.6}, "C 2p": {"electrons_per_atom": 3.4, "centre_eV": -4.94, "lower_mark_eV": -6.5, "upper_mark_eV": -2.3}}, "states_at_the_fermi_level_per_eV_per_atom": 0.6, "mean_states_per_eV_per_atom_in_ranges_from_the_fermi_level": {"−1.5 to 0 eV": 0.84, "−0.3 to 0 eV": 0.63, "0 to 0.3 eV": 0.62, "0 to 1.5 eV": 0.88}, "shares_at_the_fermi_level_percent": {"Cr 3d": 85, "Mo 4d": 5, "C 2p": 3, "the rest": 6}, "states_at_the_fermi_level_per_eV_per_atom_of_its_element": {"Mo 4d": 0.93, "Cr 3d": 0.68, "C 2p": 0.083}}, "ground_state": {"method": "r²SCAN", "program": "our DFT code", "energy_above_hull_meV_per_atom": 128, "magnetic_order": "antiferromagnetic"}, "notes_on_the_results": {"notes": ["Within 1.5 eV of the Fermi level the density of states, per eV and atom and averaged over about 0.1 eV, is highest (1.27) at +1.45 eV. Within 1.5 eV of the Fermi level it is lowest (0.60) at −0.05 eV.", "The remaining notes are on the crystal's structure and ground state.", "In its magnetic order, a distortion strains the crystal by up to 0.5% and shifts atoms by up to 0.04 Å, which is averaged out in the structure that is given."]}, "run_times": {"this_property": ["Our DFT code, r²SCAN single point with density of states (29 atoms, 252 k-points, 1,452-point k-mesh for the density of states, spin-polarised): 47 min on 16 vCPUs (Intel Xeon)."]}}